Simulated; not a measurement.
{"formula": "K2PdH4", "space_group": "I4/mmm", "property": "Bader charges", "method": {"name": "r²SCAN, with Bader's analysis of the density", "program": "our DFT code", "known_error": "In our tests on over 100 crystals, our DFT code's and VASP's mean charges of an element differed by 0.01 e in the median, and by about 0.3 e at most, in perchlorates, where our DFT code's match a calculation with all the electrons."}, "notes": ["A Bader charge is not an oxidation state: in a salt it's usually smaller, and in an alloy it also counts how the atoms share the space.", "Our own script averages the atoms' charges, and gives any maximum of the density on a bond between two like atoms of a non-metal or metalloid to those atoms.", "The remaining notes are on the crystal's structure and ground state.", "The gap in r²SCAN is typically 20 to 30% too narrow, by our tests."], "structure": {"cell": {"a": 5.833, "c": 7.614}, "sites": [["K", "4d", 0, 0.5, 0.25], ["Pd", "2a", 0, 0, 0], ["H", "8h", 0.1996, 0.1996, 0]], "relaxed_in": "r²SCAN", "starting_structure": "a calculated one from the Materials Project"}, "values": {"mean_charges_e": {"K": 0.82, "Pd": -0.09, "H": -0.39}, "mean_basin_volumes_Å3": {"K": 22.8, "Pd": 28.6, "H": 12.2}}, "ground_state": {"method": "r²SCAN", "program": "our DFT code", "energy_above_hull_meV_per_atom": 0, "magnetic_order": "none"}, "notes_on_the_results": {"notes": ["The basins leave out 5% of the cell, where the density is under 0.001 electrons per bohr³."]}, "run_times": {"this_property": ["Our DFT code, r²SCAN single point with Bader charges (7 atoms, 7×7×7 k-mesh): 3 s on 4 vCPUs (AMD EPYC)."]}}